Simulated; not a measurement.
{"formula": "Cs2CoI4", "space_group": "Pnma", "property": "band gap and magnetic moments under pressure", "method": {"name": "r²SCAN+U+rVV10 (U = 2.3 eV on Co), from cells of slightly less and more volume with the shape and atoms relaxed, at 0 K", "program": "dft", "known_error": "In our tests of r²SCAN on nine mostly stiff crystals without moments, the gap's dE/d ln V was on average 1.0 eV from the measured one and its dE/dP 7 meV per GPa, though a soft crystal's error per GPa can be many times that, and those tests say nothing of a magnet's slopes."}, "notes": ["The slopes leave out spin–orbit coupling, which can change them.", "The remaining notes are on the crystal's structure and ground state.", "In our tests on five chlorides and bromides, the gap in r²SCAN with a U was up to 1.5 eV too narrow.", "With spin–orbit coupling a gap in r²SCAN+U+rVV10 is usually too narrow, so it needn't be nearer the real one than the gap without.", "r²SCAN+U+rVV10 can choose the wrong magnetic order, or give one to a crystal that really has none."], "caution": "The crystal's structure or ground state is in some doubt; see the notes after the results.", "values": {"gap_slope_with_pressure_meV_per_GPa": -118, "gap_slope_with_log_volume_eV": 1.41, "least_direct_gap_slope_with_log_volume_eV": 1.41, "log_moment_slope_with_log_volume": 0.03, "hydrostatic_bulk_modulus_GPa": 12.0}, "structure": {"cell": {"a": 10.806, "b": 8.198, "c": 14.219}, "sites": [["Cs", "4c", 0.0242, 0.25, 0.1634], ["Cs", "4c", 0.3681, 0.25, 0.8989], ["Co", "4c", 0.2644, 0.25, 0.5774], ["I", "4c", 0.1859, 0.25, 0.4043], ["I", "4c", 0.5038, 0.25, 0.6051], ["I", "8d", 0.1702, 0.5079, 0.6541]], "relaxed_in": "r²SCAN+U+rVV10 (U = 2.3 eV on Co)", "starting_structure": "a calculated one from the Materials Project"}, "ground_state": {"method": "r²SCAN+U+rVV10", "program": "dft", "energy_above_hull_meV_per_atom": 0, "band_gap_eV": 2.66, "band_gap_with_spin_orbit_eV": 2.46, "magnetic_order": "antiferromagnetic"}, "notes_on_the_results": {"notes": ["With 2% less and more volume (steps of 0.02 in ln V), and the shape and atoms relaxed, in the same magnetic order, the pressure changes by +0.25 and −0.22 GPa, which is a bulk modulus of 12.0 GPa. Each 1% of volume changes a by 0.29%, b by 0.32% and c by 0.40%.", "The r²SCAN+U+rVV10 gap changes by −29 meV when squeezed and by +27 meV when stretched, so dE/d ln V is 1.41 eV and dE/dP is −117.8 meV per GPa.", "The gap stays direct, so the least direct gap has nearly the same slope.", "The integral of the spin density's size, which is 0.43 μB per atom, changes by −0.06% when squeezed and by +0.05% when stretched, so d ln m/d ln V is 0.03.", "The remaining notes are on the crystal's structure and ground state.", "The ground state's band edges weren't searched for again with spin–orbit coupling, so its gap with that may be too wide."]}, "run_times": {"this_property": ["r²SCAN+U+rVV10 relaxation in a fixed cell, 9 runs (56 atoms, 24 k-points, spin-polarised): from 2.5 min (3 steps) to 19 min (5 steps) on 16 vCPUs, summing to 77 min.", "r²SCAN+U+rVV10 single point with band energies, 3 runs (56 atoms, 24 k-points, bands at 24 k-points, spin-polarised): 2.0 to 5.1 min each on 16 vCPUs, summing to 11 min.", "Together these used 24 vCPU-hours."]}}